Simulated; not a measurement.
{"formula": "AgInS2", "space_group": "R-3m", "property": "point defect", "of": {"defect": "In on S's site"}, "method": {"name": "r²SCAN supercell at one k-point, searched from several starting structures in PBEsol, corrected for its size, and set against HSE06's band edges", "program": "VASP 6.6.1, with our DFT code for the band edges and the permittivity, and pydefect 0.10.1 for the correction", "known_error": "This sort of defect wasn't checked systematically, but donors' levels deeper than 0.1 eV were 0.4 eV from measured ones on average, and anion vacancies' 0.6 eV; formation energies were 0.5 eV off for Schottky and Frenkel pairs, nearly all in halides, and a like calculation of neutral oxygen vacancies was 0.8 eV off."}, "notes": ["Charges from +3 to −3 were calculated, in a supercell of 48 atoms whose images lie 10.2 Å apart. There, at one mean-value k-point, away from Γ, VASP relaxed 15 defect structures with PBEsol, and then, with r²SCAN, the best at each charge that the defect held. A relaxation stops, often at its first step in the second functional, once it is predicted to gain under 4 meV more in the first or 8 meV in the second, and that gain is counted. One that runs out of steps may have up to 50 meV left. The size correction (after Kumagai and Oba) uses a static permittivity of 17 to 28 by axis. Across a direct gap of only 0.43 eV that permittivity may be too large, and so the correction too small.", "The remaining notes are on the crystal's structure and ground state.", "The measured crystal that matches it was made under high pressure, and may be only metastable at normal pressure.", "A real form can lie above another if it is made at high pressure or temperature. DFT can also misrank two forms, as r²SCAN puts rutile above anatase, and hcp Co above bcc.", "r²SCAN puts Cu's and Ag's filled d levels too high, so such a compound's gap is typically 0.6 to 1.1 eV too narrow, and can close."], "caution": "Some of these results are doubtful; see the notes after them.", "structure": {"cell": {"a": 3.787, "c": 19.266}, "sites": [["Ag", "3a", 0, 0, 0], ["In", "3b", 0, 0, 0.5], ["S", "6c", 0, 0, 0.2442]], "relaxed_in": "r²SCAN", "starting_structure": "a calculated one from the Materials Project"}, "values": {"host_band_gap_eV": 0.91, "stable_charges": [3, 2, 1, 0], "further_charges_may_be_stable": true, "transition_levels": [{"charges": "+3/+2", "above_valence_band_eV": 0.82, "below_conduction_band_eV": 0.09, "kind": "shallow donor"}, {"charges": "+2/+1", "above_valence_band_eV": 0.87, "below_conduction_band_eV": 0.04, "kind": "shallow donor"}, {"charges": "+1/0", "above_valence_band_eV": 0.9, "below_conduction_band_eV": 0.01, "kind": "shallow donor"}], "formation_energy_with_fermi_level_at_valence_band_top_eV": {"+3": 0.4, "+2": 1.21, "+1": 2.08, "0": 2.98}, "formation_energy_with_fermi_level_in_mid_gap_eV": null, "growth_for_these_energies": {"favours_the_defect": "most", "chemical_potentials_from_elements_at_0_K_eV": {"In": -1.43, "S": -0.38}, "in_equilibrium_with": ["the phases into which the crystal would decompose, in its place", "elemental Ag", "solid AgIn₅S₈ from the Materials Project"]}, "opposite_growth": {"chemical_potentials_from_elements_at_0_K_eV": {"In": -1.94, "S": -0.04}, "in_equilibrium_with": ["the phases into which the crystal would decompose, in its place", "solid AgIn₅S₈ from the Materials Project", "solid AgS₂ (structure by analogy)"], "adds_to_formation_energy_eV": 0.85}}, "ground_state": {"method": "r²SCAN", "program": "our DFT code", "energy_above_hull_meV_per_atom": 44, "magnetic_order": "none"}, "notes_on_the_results": {"notes": ["Aligned by the mean electrostatic potential, HSE06's valence-band top lies 0.45 eV below r²SCAN's, and its conduction-band bottom 0.07 eV above r²SCAN's, whose gap is 0.38 eV with the supercell's settings. Unless it is said below, a deep level stays put while those edges move, so its depth changes by that edge's shift.", "The level (+3/+2) is shallow: no deeper state of its electron was found by a search that began in PBEsol, and a hydrogen-like model with a calculated band mass of 0.43 free-electron masses binds it by roughly 0.09 eV. The level (+2/+1) is shallow: no deeper state of its electron was found by a search that began in PBEsol, and a hydrogen-like model with a calculated band mass of 0.43 free-electron masses binds it by roughly 0.04 eV. The level (+1/0) is shallow: no deeper state of its electron was found by a search that began in PBEsol, and a hydrogen-like model with a calculated band mass of 0.43 free-electron masses binds it by roughly 0.01 eV.", "At a charge of +3, it has 3 S at 2.78 to 3.28 Å and 3 Ag at 2.90 to 2.98 Å, where S had 3 In at 2.65 Å and 3 Ag at 2.78 Å (of which 3 In are now 3.60 to 4.27 Å away), and lies 1.5 Å off the site, and one Ag atom has moved 1.6 Å away from the defect's site.", "At a charge of +1 it or the atoms near it can rearrange, but the best such structure that was found misses being stable by 0.40 eV where it comes nearest: it has 2 S at 2.71 to 3.28 Å and 3 Ag at 2.76 to 2.94 Å, where S had 3 In at 2.65 Å and 3 Ag at 2.78 Å (of which 3 In are now 3.40 to 4.17 Å away), and lies 1.5 Å off the site, and one Ag atom has moved 1.0 Å away from the defect's site.", "These energies put the crystal 13 meV per atom above its competing phases of other formulas, which is within the functional's error, so it is taken as level with them, which narrows the chemical potentials' range or fixes them.", "These numbers aren't settled, and are only for information. In mid-gap the formation energy came out at 1.76 eV.", "No charge more positive than +3 was calculated, though it may reach one, so a level may be missing, and the formation energy too high. Only the nearest neighbours are listed, so longer bonds may be left out.", "The remaining notes are on the crystal's structure and ground state.", "The crystal lies 44 meV per atom above another structure of this formula, a measured one (COD 1509402) in space group I-42d."]}, "run_times": {"this_property": ["Our DFT code, r²SCAN single point (4 atoms, 108 k-points): 2 s on 4 vCPUs (AMD EPYC).", "Our DFT code, HSE06 single point with band energies (4 atoms, 196 k-points, bands at 2 k-points): 20 s on 16 vCPUs (AMD EPYC).", "Our DFT code, HSE06 single point (4 atoms, 196 k-points): 10 s on 16 vCPUs (AMD EPYC).", "Our DFT code, r²SCAN single point with band energies (4 atoms, 256 k-points, bands at 4 k-points): 3 s on 4 vCPUs (AMD EPYC).", "Our DFT code, r²SCAN DFPT Γ-point phonons, permittivity and Born charges with their ground state (4 atoms, 500 k-points, 2,916-point k-mesh for the density and further k-points of its own for the field's response): 32 s on 16 vCPUs (AMD EPYC).", "pydefect, finite-size charge corrections, 15 runs: 2 to 3 s each on 4 vCPUs, summing to 33 s.", "Its runs, timed or not, include those on the perfect crystal, and any on an element, but not those behind its hull of competing phases."]}}